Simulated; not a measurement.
{"film": "amorphous InGaZnO₄ of low density (5.24 g/cm³)", "defect": "one F in place of an O", "series": "F atoms in place of O in amorphous InGaZnO₄ of low density (5.24 g/cm³), from site to site", "method": "Plane-wave PAW DFT in our DFT code, at the one k-point (¼, ¼, ¼) and at the film's own fixed lattice. r²SCAN found the structures, with the middle of a smooth cutoff at 330 eV in the searches and then at 540 eV. HSE06, DD-PBE0 and HISS are single points at those structures, at 510 eV. DD-PBE0 has 1/ε∞ = 0.307 of exact exchange, by the film's calculated ε∞, and HISS is a double range-separated hybrid. An even number of electrons was relaxed without spin, and then tested for a lower magnetic state in r²SCAN, but not in the hybrids. \"HSE06, relaxed\" is no single point, but has each structure converged again in HSE06. At each charge DFT relaxed starting structures about the site. Where a first round of those gave a form of the wanted sort, with an even number of electrons, a learned potential proposed more. The lowest form of that sort was taken, which needn't be the lowest in the cell. Where hops were searched, it then settled, step by step, into any lower minimum that it reaches with its charge kept, either over less than 0.2 eV or, if that minimum is no hop away, by a way no higher than its lowest hop. The film wasn't annealed about it. At +1 it's the ion F⁻ at the chosen O's site, or within 2.5 Å of it. At −1, r²SCAN searched for a form that traps two further electrons on metals, of which one lies within 4.2 Å of that site or of the ion. Where there is none, or the level (+1/−1) lies over the conduction edge, it's a shallow donor as far as this search shows, and any such trap is at most metastable. Its starts had the ion at or beside its site, so that form and level are for an ion that has had no time to diffuse away. Parting into a neutral vacancy and a distant ion is often lower, and is estimated apart, where both were calculated. That adds the vacancy's formation energy to that of the added ion that is its cell's lowest in r²SCAN, with no interaction or barrier. Charge 0 wasn't searched, since all three traps of one electron that we tested gave it to the band in a larger cell. A formation energy has the Fermi level at the same method's conduction edge, counts F from ½F₂ and O from ½O₂ at rest, and has Kumagai and Oba's correction for a charge's images. A level (q/q′) is the Fermi level at which those charges' lowest forms tie. Unless they say otherwise, levels are counted from the same method's conduction edge in the perfect cell, with its atoms at rest, so a positive one is in the band. The valence edge is that cell's highest filled level, and a level under it means that the holes would rather be in the band. Two charges' forms may lie at different places, and what is calculated from both then includes the energy of that move. The edges are from a 2×2×2 mesh through Γ. Electrons that spread over more than a quarter of the atoms are the band's, and give no value. Atoms' charges and spins, lengths and harmonic wavenumbers are r²SCAN's, the last with all but the defect's own atoms held. A free energy adds the ideal gases, those atoms' modes and an O₂'s spin states, less the chosen O's three modes for each O of the film that those atoms include or replace, and no other change in the film's vibrations or edges. To see whether the glass itself had relaxed, each of r²SCAN's forms was undone and relaxed, which can miss a gain. A form one hop away wasn't, and may include one. It's the end of a hop that was recorded, and others may end lower. In, Ga and Zn count as bonded to O, F or N within 2.65, 2.35 and 2.5 Å, and to Cl within 0.35 more. Two anions are bonded within 2.1 Å, or 2.3 with Cl. A metal's count of O leaves out an added O₂. Its bond to O is broken or made if it passes that length by 0.15 Å on both sides. Coordinates are in Å from the middle of the defect's anions, or from the O that has most of a lone hole, as are a form's distances to the chosen site and to other forms. The film's change leaves out any atom that is added or taken out, with its bonds.", "film's_making": "The film is modelled by 8 cubic, periodic and stoichiometric cells of 168 atoms, with no surface and no hydrogen of their own. A learned potential cooled each from a melt, at 10 K/ps from 1,900 to 700 K, in a swollen box that it then released, which left it less dense, with wider voids. r²SCAN relaxed the cells to zero pressure, though a cube keeps a shear stress of about 1 GPa, and aged them: it put a vacancy (neutral, and +2) or a proton at each O, or a hydride beside each metal atom, relaxed, undid that and relaxed again, and kept any form that was over 0.04 eV lower with no O–O or metal–metal bond. A wider search can still find lower ones. A sputtered or ALD film isn't made so, and its structure may differ.", "known_errors": "At 30 sites of ten such defects in three compositions, r²SCAN's search was repeated with up to twice the starts and other random shakes. Of their 55 forms, 51 kept their energy within 0.05 eV. The other four differed by 0.3 to 0.5 eV (20 to 35% of r²SCAN's mean gap), two each way, so a search can miss a lower form. The two that fell were among the five traps beside F or Cl, so the level (+1/−1) may well be too high, there by 0.15 eV. In cells four times as large, relaxed again in r²SCAN at the lower cutoff and with no new search, 55 formation energies moved by 0.13 eV, and 39 levels by 0.12 (root mean squares; both about 9% of that gap). Those of charged added O, of two holes and of two trapped electrons moved by up to 0.5. At the same structures, 16 r²SCAN levels differed in VASP by 0.04 eV, and 47 formation energies by 0.08 (root mean squares; 3 and 6% of that gap). From each method's conduction edge, 27 two-electron levels of added O, and of N, F or Cl in an O's place, lay on average 0.60 eV higher in r²SCAN than in the RPA with G₀W₀'s edge, and 0.42 higher in HSE06 (20 and 14% of G₀W₀'s gap). DD-PBE0's and HISS's differed from the RPA's by 2 and 4% of it (root mean squares).", "lab_check": "No energy or level of this defect in an amorphous film was compared with a measurement, so those and their trends with composition are unchecked. In crystals, the enthalpies of making ZnF₂ and GaF₃ from their metals' oxides and F₂, with O₂ given off, were compared with measured ones, at 298 K and with r²SCAN's harmonic modes. HSE06's were 2.5% off (0.05 eV for each F; a root mean square), within our bar of 0.2 eV, r²SCAN's and DD-PBE0's 3%, and HISS's 6%. In crystalline In₂O₃ and ZnO, r²SCAN's search found no form that traps further electrons. That agrees with measured films of In₂O₃ and (Mg,Zn)O, in which F is a shallow donor, though most of their F gives no carrier. HSE06's gap of amorphous InGaZnO₄ is 21% under measured ones, and DD-PBE0's and HISS's are 8 to 9% over.", "cell": {"atoms": "In24 Ga24 Zn24 O96", "side_Å": 13.34, "film's_density_g/cm³": 5.24}, "site": "cell 8, site 117 (InZn2), an O that was chosen at random, apart from its cell's others", "that_O_in_the_perfect_film": {"its_metals_(and_how_many_O_each_has)": "Zn at 1.86 Å (3 O), Zn at 1.89 Å (4 O), In at 2.05 Å (5 O)", "Bader_charge_e": -1.25, "electron's_potential_energy_over_the_mean_at_O_eV": 0.27, "atoms_within_3.5_Å_of_it_xyz": "O 0.00 0.00 0.00; Zn -1.29 -0.92 0.96; Zn -0.50 1.81 -0.19; In 1.43 -1.17 -0.88; O 2.59 0.68 -1.59; O 0.83 -3.08 -0.06; O 0.87 2.80 -1.27; O -2.01 -2.57 0.17; O -2.78 1.66 -0.52; O 3.11 -1.02 0.41; O -2.55 -0.74 -2.06; O -2.55 -0.25 2.18"}, "cell's_gap_eV": {"r²SCAN": 1.46, "HSE06": 2.59, "DD-PBE0": 3.84, "HISS": 3.47, "HSE06, relaxed": 2.65}, "calculated_static_permittivity_in_the_correction": 10.0, "charges": [{"charge": "+1", "starting_structures": "35", "it_is": "a fluoride ion", "its_anions": [{"atom": "F", "its_metals_(and_how_many_O_each_has)": "Zn at 2.00 Å (3 O), In at 2.18 Å (5 O), Zn at 2.34 Å (3 O)", "Bader_charge_e": -0.78}], "from_the_chosen_site_Å": 0.17, "film's_change": {"furthest_move": "In by 1.07 Å", "move_over_0.5_Å": "1 In, 1 Zn and 5 O", "bonds_broken": "3 In–O", "bonds_made": "2 In–O and 1 Zn–O"}, "atoms_within_3.5_Å_xyz": "F 0.00 0.00 0.00; Zn -0.67 1.87 -0.15; In 1.66 -1.21 -0.72; Zn -0.89 -1.85 1.11; O 0.79 -2.62 0.60; O 2.64 0.67 -1.37; O 0.80 2.76 -1.06; O -2.68 1.52 -0.34; O -2.15 -0.83 2.08; O -2.46 -0.83 -1.86; O 3.24 -0.89 0.69; Zn -3.33 0.24 1.01", "its_own_atoms'_wavenumbers_cm⁻¹": [384, 232, 133], "formation_energy_eV": {"r²SCAN": -1.15, "HSE06": -0.91, "DD-PBE0": -0.4, "HISS": -0.51, "HSE06, relaxed": -0.87}, "of_which_the_images'_correction_in_r²SCAN_eV": 0.09, "to_add_for_a_free_energy_eV": {"against": "1 bar of F₂ and 0.2 bar of O₂"}}, {"charge": "−1", "starting_structures": "32, of which 15 shared their charge with a band, or had no bond to hold it", "it_is": "a fluoride ion, with two electrons trapped near it", "its_anions": [{"atom": "F", "its_metals_(and_how_many_O_each_has)": "Zn at 1.92 Å (3 O), Zn at 2.35 Å (3 O), In at 2.41 Å (2 O)", "Bader_charge_e": -0.79}], "trapped_electrons": {"of_the_highest_filled_level": "In with 2 O has 38% (and gains 0.93 e), Zn with 4 O has 4% (and gains 0.04 e)", "closest_of_those_metals": "In–Zn at 3.14 Å, against 6.21 in the perfect film"}, "from_the_chosen_site_Å": 0.66, "film's_change": {"furthest_move": "In by 2.86 Å", "move_over_0.5_Å": "2 In, 4 O and 1 Zn", "bonds_broken": "4 In–O", "bonds_made": "3 In–O and 1 Zn–O"}, "atoms_within_3.5_Å_xyz": "F 0.00 0.00 0.00; Zn -0.79 1.62 -0.68; Zn -1.05 -2.05 0.47; In 1.67 -1.07 1.37; O -2.39 -1.02 1.36; O 0.68 -2.83 0.61; O 0.46 2.70 -1.72; O -2.79 1.27 -1.10; O 3.21 -1.07 -0.12", "its_own_atoms'_wavenumbers_cm⁻¹": [367, 164, 124], "trapped_electrons'_Kohn–Sham_level_from_the_conduction_edge_eV": {"r²SCAN": 0.02, "HSE06": -0.39, "DD-PBE0": -1.34, "HISS": -0.66, "HSE06, relaxed": -0.58}, "formation_energy_eV": {"r²SCAN": 0.48, "HSE06": 0.33, "DD-PBE0": -0.07, "HISS": 0.31, "HSE06, relaxed": 0.26}, "of_which_the_images'_correction_in_r²SCAN_eV": 0.13, "to_add_for_a_free_energy_eV": {"against": "1 bar of F₂ and 0.2 bar of O₂"}}], "between_the_charges'_forms_in_r²SCAN_Å": {"+1 and −1": 0.8}, "levels_from_the_conduction_edge_eV": {"(+1/−1)": {"r²SCAN": 0.82, "HSE06": 0.62, "DD-PBE0": 0.16, "HISS": 0.41, "HSE06, relaxed": 0.57}}, "stablest_of_these_charges_at_the_conduction_edge,_before_any_hop": {"r²SCAN": "+1", "HSE06": "+1", "DD-PBE0": "+1", "HISS": "+1", "HSE06, relaxed": "+1"}, "those_methods_agree_on_it": true, "formation_energy_of_this_site's_bare_vacancy,_before_any_settling_elsewhere,_by_charge_eV": {"+2": {"r²SCAN": 3.26, "HSE06": 3.74, "DD-PBE0": 4.92, "HISS": 4.98, "HSE06, relaxed": 3.83}, "0": {"r²SCAN": 3.26, "HSE06": 3.21, "DD-PBE0": 3.3, "HISS": 3.62, "HSE06, relaxed": 3.22}}, "energy_of_filling_it_from_½F₂,_with_electrons_at_the_conduction_edge_eV": {"from charge 0 to +1": {"r²SCAN": -4.41, "HSE06": -4.12, "DD-PBE0": -3.7, "HISS": -4.12, "HSE06, relaxed": -4.09}, "from charge +2 to +1": {"r²SCAN": -4.41, "HSE06": -4.65, "DD-PBE0": -5.32, "HISS": -5.49, "HSE06, relaxed": -4.7}}, "if_it_parts_into_that_vacancy_and_a_distant_ion": {"added_ions_compared_in_this_cell": 2, "formation_energy_of_the_lowest_at_−1_eV": {"r²SCAN": -3.52, "HSE06": -3.56, "DD-PBE0": -4.09, "HISS": -4.04, "HSE06, relaxed": -3.6}, "its_sum_with_the_neutral_vacancy's_eV": {"r²SCAN": -0.26, "HSE06": -0.35, "DD-PBE0": -0.79, "HISS": -0.42, "HSE06, relaxed": -0.38}, "that_sum_over_the_searched_form_at_−1_eV": {"r²SCAN": -0.75, "HSE06": -0.68, "DD-PBE0": -0.72, "HISS": -0.73, "HSE06, relaxed": -0.64}, "level_(+1/−1)_with_that_sum,_from_the_conduction_edge_eV": {"r²SCAN": 0.44, "HSE06": 0.28, "DD-PBE0": -0.2, "HISS": 0.04, "HSE06, relaxed": 0.25}}, "notes": ["At charge −1, in r²SCAN, the highest filled level lies over the conduction edge or within 0.3 eV of it, so in a larger cell the band may take its electrons.", "At charge −1, the film doesn't go back once the defect is undone, but in r²SCAN stays 0.53 eV over where it began.", "In r²SCAN, HSE06, DD-PBE0, HISS and relaxed HSE06 it's a shallow donor here, unless the ion can leave its site behind, and this form at −1 is at most metastable."], "note_on_the_runs": "A run of rough relaxations has up to four, with the time of all and the steps of the longest.", "run_times": ["rough r²SCAN relaxations of a search, in our DFT code, 35 runs (168 atoms): 83 to 3,016 s each on 4 vCPUs (AMD EPYC, Intel Xeon).", "relaxations with a learned potential, and not DFT (168 atoms): 5 s on one shared H100.", "r²SCAN relaxation and single point, in our DFT code, 4 runs (168 atoms): 217 to 456 s each on 8 vCPUs (AMD EPYC, Intel Xeon).", "single points in HSE06, DD-PBE0, HISS, with the search for lower states, in our DFT code, 2 runs (168 atoms): 41 to 78 s each on one H100.", "HSE06 relaxation and single point, in our DFT code, 2 runs (168 atoms): 23 to 28 s each on one H100.", "r²SCAN force constants by finite differences, in our DFT code, 3 runs (168 atoms): 302 to 763 s each on 8 vCPUs (AMD EPYC, Intel Xeon).", "the molecule F₂ in each method, with its modes, in our DFT code (2 atoms): 117 s on 8 vCPUs (AMD EPYC).", "the molecule O₂ in each method, in our DFT code (2 atoms): 46 s on one H200.", "rough r²SCAN relaxations of a search, in our DFT code (168 atoms): 48 s on 8 vCPUs (AMD EPYC).", "single points in HSE06, DD-PBE0, HISS, with the search for lower states, in our DFT code (168 atoms): 45 s on one H200.", "HSE06 relaxation and single point, in our DFT code (168 atoms): 22 s on one H200.", "single points in r²SCAN, HSE06, DD-PBE0, HISS, with the search for lower states, in our DFT code (168 atoms): 135 s on one H200.", "single points in HSE06, with the search for lower states, in our DFT code (168 atoms): 37 s on one H200."]}